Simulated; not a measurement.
{"series": "The ions of IrCpL (L neutral), in the gas", "what_changes": "the ligand L", "about": "These values are gathered from the members' own records, and the series may have further members that aren't given here. A pair of members is compared in the methods that have both. The methods disagree on it if two put it in opposite orders, each by more than any stated margin, and it's otherwise too close to tell if one is within that margin. Signs are counted likewise. A percentage is null where the mean size is within the margin. Agreement between methods doesn't show that they're right.", "quantities": [{"quantity": "the vertical ionisation energy, in eV", "methods_and_checks": ["Single points in PySCF, in a triple-zeta basis with diffuse functions (quadruple zeta for CCSD(T)), on ωB97X-D3(BJ) structures, with a shared spin–orbit shift and, unless the value is vertical, zero-point energy. A member may never have been made. The check that follows covers only the members that are marked as within it. On 24 measured vertical ionisation energies of transition metals' compounds (d⁰ and d¹⁰ halides and oxides, metallocenes and two carbonyls), ωB97M-V is off by a mean of 0.22 eV (2.3%), which passes the limit of 5% that was set beforehand, as do its trends."], "members": [{"member": "IrCp(cod) (L = cod, 1,5-cyclooctadiene)", "ωB97M-V": 7.21, "PBE0-D3(BJ)": 7.07, "r²SCAN-D4": 7.0, "B2GP-PLYP-D3(BJ)": 7.17}, {"member": "IrCp(chd) (L = chd, 1,3-cyclohexadiene)", "ωB97M-V": 7.24, "PBE0-D3(BJ)": 7.14, "r²SCAN-D4": 7.08, "B2GP-PLYP-D3(BJ)": 7.28}, {"member": "IrCp(C4H6) (L = C4H6, butadiene)", "ωB97M-V": 7.29, "PBE0-D3(BJ)": 7.22, "r²SCAN-D4": 7.15, "B2GP-PLYP-D3(BJ)": 7.34}, {"member": "IrCp(C2H4) (L = C2H4, ethylene)", "ωB97M-V": 7.13, "PBE0-D3(BJ)": 7.05, "r²SCAN-D4": 6.98, "B2GP-PLYP-D3(BJ)": 7.13, "CCSD(T)": 7.18}, {"member": "IrCp(vtms) (L = vtms, vinyltrimethylsilane)", "note": "IrCp(vtms) has 1 further Ir–C contact at a bonding distance (2.43 Å) and 1 further Ir–H contact at a bonding distance (1.83 Å).", "ωB97M-V": 6.54, "PBE0-D3(BJ)": 6.44, "r²SCAN-D4": 6.38, "B2GP-PLYP-D3(BJ)": 6.55}, {"member": "IrCp(C2Me2) (L = C2Me2, 2-butyne)", "ωB97M-V": 7.54, "PBE0-D3(BJ)": 7.49, "r²SCAN-D4": 7.4, "B2GP-PLYP-D3(BJ)": 7.68}, {"member": "IrCp(CO) (L = CO, carbonyl)", "note": "The singlet of IrCp(CO) lies too close to its triplet to be sure of its spin.", "ωB97M-V": 7.14, "PBE0-D3(BJ)": 7.18, "r²SCAN-D4": 7.27, "B2GP-PLYP-D3(BJ)": 7.12, "CCSD(T)": 7.17}, {"member": "IrCp(N2) (L = N2, dinitrogen)", "ωB97M-V": 6.75, "PBE0-D3(BJ)": 6.85, "r²SCAN-D4": 6.99, "B2GP-PLYP-D3(BJ)": 6.77, "CCSD(T)": 6.78}, {"member": "IrCp(CNMe) (L = CNMe, methyl isocyanide)", "note": "The methods disagree on the spin of IrCp(CNMe): the singlet is lower in B2GP-PLYP-D3(BJ), by up to 0.11 eV. The relaxed IrCp(CNMe) is taken as the triplet in every method.", "ωB97M-V": 6.15, "PBE0-D3(BJ)": 6.19, "r²SCAN-D4": 6.29, "B2GP-PLYP-D3(BJ)": 6.15}, {"member": "IrCp(PF3) (L = PF3, trifluorophosphine)", "note": "The singlet of IrCp(PF3) lies too close to its triplet to be sure of its spin.", "ωB97M-V": 7.22, "PBE0-D3(BJ)": 7.23, "r²SCAN-D4": 7.28, "B2GP-PLYP-D3(BJ)": 7.2}, {"member": "IrCp(PH3) (L = PH3, phosphine)", "ωB97M-V": 6.38, "PBE0-D3(BJ)": 6.39, "r²SCAN-D4": 6.48, "B2GP-PLYP-D3(BJ)": 6.35, "CCSD(T)": 6.42}, {"member": "IrCp(PMe3) (L = PMe3, trimethylphosphine)", "ωB97M-V": 5.97, "PBE0-D3(BJ)": 5.96, "r²SCAN-D4": 6.05, "B2GP-PLYP-D3(BJ)": 5.97}, {"member": "IrCp(NH3) (L = NH3, ammine)", "ωB97M-V": 5.74, "PBE0-D3(BJ)": 5.73, "r²SCAN-D4": 5.75, "B2GP-PLYP-D3(BJ)": 5.69, "CCSD(T)": 5.69}, {"member": "IrCp(NMe3) (L = NMe3, trimethylamine)", "note": "In PBE0-D3(BJ) and r²SCAN-D4, IrCp(NMe3)⁺ at the neutral's structure slid away from the electronic state that it started in.", "ωB97M-V": 5.6, "PBE0-D3(BJ)": 5.55, "r²SCAN-D4": 5.57, "B2GP-PLYP-D3(BJ)": 5.6}, {"member": "IrCp(py) (L = py, pyridine)", "note": "IrCp(py) has 4 further Ir–C contacts at a bonding distance (2.10, 2.11, 2.12 Å).", "ωB97M-V": 7.46, "PBE0-D3(BJ)": 7.33, "r²SCAN-D4": 7.23, "B2GP-PLYP-D3(BJ)": 7.42}, {"member": "IrCp(NCMe) (L = NCMe, acetonitrile)", "note": "IrCp(NCMe) has 1 further Ir–C contact at a bonding distance (1.93 Å).", "ωB97M-V": 7.74, "PBE0-D3(BJ)": 7.62, "r²SCAN-D4": 7.54, "B2GP-PLYP-D3(BJ)": 7.75}, {"member": "IrCp(OH2) (L = OH2, aqua)", "note": "The methods disagree on the spin of IrCp(OH2): the singlet is lower in B2GP-PLYP-D3(BJ), by up to 0.04 eV. The relaxed IrCp(OH2) is taken as the triplet in every method.", "ωB97M-V": 5.91, "PBE0-D3(BJ)": 5.9, "r²SCAN-D4": 5.92, "B2GP-PLYP-D3(BJ)": 5.84, "CCSD(T)": 5.86}, {"member": "IrCp(thf) (L = thf, tetrahydrofuran)", "note": "The methods disagree on the spin of IrCp(thf): the singlet is lower in B2GP-PLYP-D3(BJ), by up to 0.04 eV. The relaxed IrCp(thf) is taken as the triplet in every method.", "ωB97M-V": 5.5, "PBE0-D3(BJ)": 5.48, "r²SCAN-D4": 5.5, "B2GP-PLYP-D3(BJ)": 5.43}, {"member": "IrCp(SMe2) (L = SMe2, dimethyl sulfide)", "note": "The triplet of IrCp(SMe2) lies too close to its singlet to be sure of its spin.", "ωB97M-V": 6.2, "PBE0-D3(BJ)": 6.13, "r²SCAN-D4": 6.11, "B2GP-PLYP-D3(BJ)": 6.22}], "agreement": {"margin": 0.05, "all methods": {"on_each_member's_sign": {"agree": 19, "disagree": 0}, "on_each_pair's_order": {"agree": 154, "disagree": 7, "too_close_to_tell": 10}}, "PBE0-D3(BJ) against ωB97M-V": {"on_each_member's_sign": {"agree": 19, "disagree": 0}, "on_each_pair's_order": {"agree": 158, "disagree": 1, "too_close_to_tell": 12}, "mean_difference": -0.04, "mean_absolute_difference_as_percent_of_the_mean_size": 0.9, "mean_absolute_difference_in_changes_between_members_as_percent_of_their_mean_size": 9.0}, "r²SCAN-D4 against ωB97M-V": {"on_each_member's_sign": {"agree": 19, "disagree": 0}, "on_each_pair's_order": {"agree": 154, "disagree": 5, "too_close_to_tell": 12}, "mean_difference": -0.0389, "mean_absolute_difference_as_percent_of_the_mean_size": 1.8, "mean_absolute_difference_in_changes_between_members_as_percent_of_their_mean_size": 19.2}, "B2GP-PLYP-D3(BJ) against ωB97M-V": {"on_each_member's_sign": {"agree": 19, "disagree": 0}, "on_each_pair's_order": {"agree": 163, "disagree": 0, "too_close_to_tell": 8}, "mean_difference": -0.00263, "mean_absolute_difference_as_percent_of_the_mean_size": 0.5, "mean_absolute_difference_in_changes_between_members_as_percent_of_their_mean_size": 6.2}, "CCSD(T) against ωB97M-V": {"on_each_member's_sign": {"agree": 6, "disagree": 0}, "on_each_pair's_order": {"agree": 14, "disagree": 0, "too_close_to_tell": 1}, "mean_difference": 0.00833, "mean_absolute_difference_as_percent_of_the_mean_size": 0.6, "mean_absolute_difference_in_changes_between_members_as_percent_of_their_mean_size": 7.0}}}, {"quantity": "the adiabatic ionisation energy, in eV", "methods_and_checks": ["Single points in PySCF, in a triple-zeta basis with diffuse functions (quadruple zeta for CCSD(T)), on ωB97X-D3(BJ) structures, with a shared spin–orbit shift and, unless the value is vertical, zero-point energy. A member may never have been made. Each ion has the lowest form that any start reached. Other isomers weren't searched for, and may lie lower. The check that follows covers only the members that are marked as within it. On 23 measured adiabatic ionisation energies of transition metals' compounds (small oxides, carbonyls, Cp compounds and three monofluorides), ωB97M-V is off by a mean of 0.22 eV (2.9%), which passes the limit of 5% that was set beforehand, as do its trends."], "members": [{"member": "IrCp(cod) (L = cod, 1,5-cyclooctadiene)", "ωB97M-V": 6.68, "PBE0-D3(BJ)": 6.65, "r²SCAN-D4": 6.62, "B2GP-PLYP-D3(BJ)": 6.78}, {"member": "IrCp(chd) (L = chd, 1,3-cyclohexadiene)", "ωB97M-V": 6.74, "PBE0-D3(BJ)": 6.69, "r²SCAN-D4": 6.64, "B2GP-PLYP-D3(BJ)": 6.79}, {"member": "IrCp(C4H6) (L = C4H6, butadiene)", "ωB97M-V": 6.82, "PBE0-D3(BJ)": 6.78, "r²SCAN-D4": 6.73, "B2GP-PLYP-D3(BJ)": 6.86}, {"member": "IrCp(C2H4) (L = C2H4, ethylene)", "ωB97M-V": 6.8, "PBE0-D3(BJ)": 6.79, "r²SCAN-D4": 6.79, "B2GP-PLYP-D3(BJ)": 6.86, "CCSD(T)": 6.9}, {"member": "IrCp(vtms) (L = vtms, vinyltrimethylsilane)", "note": "IrCp(vtms) has 1 further Ir–C contact at a bonding distance (2.43 Å) and 1 further Ir–H contact at a bonding distance (1.83 Å).", "ωB97M-V": 6.27, "PBE0-D3(BJ)": 6.21, "r²SCAN-D4": 6.19, "B2GP-PLYP-D3(BJ)": 6.32}, {"member": "IrCp(C2Me2) (L = C2Me2, 2-butyne)", "ωB97M-V": 7.18, "PBE0-D3(BJ)": 7.09, "r²SCAN-D4": 7.01, "B2GP-PLYP-D3(BJ)": 7.16}, {"member": "IrCp(CO) (L = CO, carbonyl)", "note": "The singlet of IrCp(CO) lies too close to its triplet to be sure of its spin.", "ωB97M-V": 6.87, "PBE0-D3(BJ)": 6.94, "r²SCAN-D4": 7.08, "B2GP-PLYP-D3(BJ)": 6.89, "CCSD(T)": 6.94}, {"member": "IrCp(N2) (L = N2, dinitrogen)", "ωB97M-V": 6.56, "PBE0-D3(BJ)": 6.7, "r²SCAN-D4": 6.88, "B2GP-PLYP-D3(BJ)": 6.62, "CCSD(T)": 6.63}, {"member": "IrCp(CNMe) (L = CNMe, methyl isocyanide)", "note": "The methods disagree on the spin of IrCp(CNMe): the singlet is lower in B2GP-PLYP-D3(BJ), by up to 0.11 eV. The relaxed IrCp(CNMe) is taken as the triplet in every method.", "ωB97M-V": 5.96, "PBE0-D3(BJ)": 6.02, "r²SCAN-D4": 6.16, "B2GP-PLYP-D3(BJ)": 5.97}, {"member": "IrCp(PF3) (L = PF3, trifluorophosphine)", "note": "The singlet of IrCp(PF3) lies too close to its triplet to be sure of its spin.", "ωB97M-V": 6.88, "PBE0-D3(BJ)": 6.88, "r²SCAN-D4": 6.99, "B2GP-PLYP-D3(BJ)": 6.85}, {"member": "IrCp(PH3) (L = PH3, phosphine)", "ωB97M-V": 6.16, "PBE0-D3(BJ)": 6.16, "r²SCAN-D4": 6.29, "B2GP-PLYP-D3(BJ)": 6.12, "CCSD(T)": 6.21}, {"member": "IrCp(PMe3) (L = PMe3, trimethylphosphine)", "ωB97M-V": 5.75, "PBE0-D3(BJ)": 5.72, "r²SCAN-D4": 5.84, "B2GP-PLYP-D3(BJ)": 5.72}, {"member": "IrCp(NH3) (L = NH3, ammine)", "ωB97M-V": 5.62, "PBE0-D3(BJ)": 5.62, "r²SCAN-D4": 5.73, "B2GP-PLYP-D3(BJ)": 5.59, "CCSD(T)": 5.67}, {"member": "IrCp(NMe3) (L = NMe3, trimethylamine)", "note": "IrCp(NMe3)⁺ has 1 new Ir–H contact at a bonding distance (1.85 Å). So this value isn't comparable with an intact ion's.", "ωB97M-V": 5.28, "PBE0-D3(BJ)": 5.2, "r²SCAN-D4": 5.3, "B2GP-PLYP-D3(BJ)": 5.22}, {"member": "IrCp(py) (L = py, pyridine)", "note": "IrCp(py) has 4 further Ir–C contacts at a bonding distance (2.10, 2.11, 2.12 Å).", "ωB97M-V": 6.7, "PBE0-D3(BJ)": 6.67, "r²SCAN-D4": 6.64, "B2GP-PLYP-D3(BJ)": 6.75}, {"member": "IrCp(NCMe) (L = NCMe, acetonitrile)", "note": "IrCp(NCMe) has 1 further Ir–C contact at a bonding distance (1.93 Å). IrCp(NCMe)⁺ has 1 stretched or broken Ir–C bond (3.16 Å). So this value isn't comparable with an intact ion's.", "ωB97M-V": 6.78, "PBE0-D3(BJ)": 6.88, "r²SCAN-D4": 6.98, "B2GP-PLYP-D3(BJ)": 6.94}, {"member": "IrCp(OH2) (L = OH2, aqua)", "note": "The methods disagree on the spin of IrCp(OH2): the singlet is lower in B2GP-PLYP-D3(BJ), by up to 0.04 eV. The relaxed IrCp(OH2) is taken as the triplet in every method.", "ωB97M-V": 5.68, "PBE0-D3(BJ)": 5.67, "r²SCAN-D4": 5.72, "B2GP-PLYP-D3(BJ)": 5.58, "CCSD(T)": 5.67}, {"member": "IrCp(thf) (L = thf, tetrahydrofuran)", "note": "The methods disagree on the spin of IrCp(thf): the singlet is lower in B2GP-PLYP-D3(BJ), by up to 0.04 eV. The relaxed IrCp(thf) is taken as the triplet in every method.", "ωB97M-V": 5.3, "PBE0-D3(BJ)": 5.26, "r²SCAN-D4": 5.27, "B2GP-PLYP-D3(BJ)": 5.17}, {"member": "IrCp(SMe2) (L = SMe2, dimethyl sulfide)", "note": "The triplet of IrCp(SMe2) lies too close to its singlet to be sure of its spin.", "ωB97M-V": 5.77, "PBE0-D3(BJ)": 5.8, "r²SCAN-D4": 5.9, "B2GP-PLYP-D3(BJ)": 5.95}], "agreement": {"margin": 0.05, "all methods": {"on_each_member's_sign": {"agree": 19, "disagree": 0}, "on_each_pair's_order": {"agree": 142, "disagree": 8, "too_close_to_tell": 21}}, "PBE0-D3(BJ) against ωB97M-V": {"on_each_member's_sign": {"agree": 19, "disagree": 0}, "on_each_pair's_order": {"agree": 153, "disagree": 0, "too_close_to_tell": 18}, "mean_difference": -0.00368, "mean_absolute_difference_as_percent_of_the_mean_size": 0.7, "mean_absolute_difference_in_changes_between_members_as_percent_of_their_mean_size": 9.9}, "r²SCAN-D4 against ωB97M-V": {"on_each_member's_sign": {"agree": 19, "disagree": 0}, "on_each_pair's_order": {"agree": 148, "disagree": 7, "too_close_to_tell": 16}, "mean_difference": 0.0505, "mean_absolute_difference_as_percent_of_the_mean_size": 1.8, "mean_absolute_difference_in_changes_between_members_as_percent_of_their_mean_size": 22.3}, "B2GP-PLYP-D3(BJ) against ωB97M-V": {"on_each_member's_sign": {"agree": 19, "disagree": 0}, "on_each_pair's_order": {"agree": 153, "disagree": 1, "too_close_to_tell": 17}, "mean_difference": 0.0179, "mean_absolute_difference_as_percent_of_the_mean_size": 1.0, "mean_absolute_difference_in_changes_between_members_as_percent_of_their_mean_size": 13.3}, "CCSD(T) against ωB97M-V": {"on_each_member's_sign": {"agree": 6, "disagree": 0}, "on_each_pair's_order": {"agree": 13, "disagree": 0, "too_close_to_tell": 2}, "mean_difference": 0.055, "mean_absolute_difference_as_percent_of_the_mean_size": 0.9, "mean_absolute_difference_in_changes_between_members_as_percent_of_their_mean_size": 6.3}}}, {"quantity": "the adiabatic electron affinity, in eV", "methods_and_checks": ["Single points in PySCF, in a triple-zeta basis with diffuse functions (quadruple zeta for CCSD(T)), on ωB97X-D3(BJ) structures, with a shared spin–orbit shift and, unless the value is vertical, zero-point energy. A member may never have been made. Each ion has the lowest form that any start reached. Other isomers weren't searched for, and may lie lower. The check that follows covers only the members that are marked as within it. On 36 measured adiabatic electron affinities of transition metals' compounds (mostly oxides and carbonyls, with only two halides), ωB97M-V is off by a mean of 0.20 eV (9.8%), which passes the limit of 12% that was set beforehand, as do its trends."], "members": [{"member": "IrCp(cod) (L = cod, 1,5-cyclooctadiene)", "note": "In ωB97M-V the anion lies above the neutral and a free electron, so it's at best metastable.", "ωB97M-V": -0.75, "PBE0-D3(BJ)": -0.68, "r²SCAN-D4": -0.5, "B2GP-PLYP-D3(BJ)": -0.68}, {"member": "IrCp(chd) (L = chd, 1,3-cyclohexadiene)", "note": "No form of IrCp(chd)⁻ was found that holds its electron and lies less than 1 eV above IrCp(chd), in ωB97X-D3(BJ) and without zero-point energy."}, {"member": "IrCp(C4H6) (L = C4H6, butadiene)", "note": "IrCp(C4H6)⁻ has 1 stretched or broken Ir–C bond (4.14 Å). So this value isn't comparable with an intact ion's. In ωB97M-V the anion lies above the neutral and a free electron, so it's at best metastable.", "ωB97M-V": -0.7, "PBE0-D3(BJ)": -0.73, "r²SCAN-D4": -0.58, "B2GP-PLYP-D3(BJ)": -0.8}, {"member": "IrCp(C2H4) (L = C2H4, ethylene)", "ωB97M-V": 0.92, "PBE0-D3(BJ)": 0.86, "r²SCAN-D4": 0.93, "B2GP-PLYP-D3(BJ)": 0.88, "CCSD(T)": 0.96}, {"member": "IrCp(vtms) (L = vtms, vinyltrimethylsilane)", "note": "IrCp(vtms) has 1 further Ir–C contact at a bonding distance (2.43 Å) and 1 further Ir–H contact at a bonding distance (1.83 Å). IrCp(vtms)⁻ has 1 stretched or broken Ir–C bond (3.65 Å) and 1 stretched or broken Ir–H bond (3.20 Å). So this value isn't comparable with an intact ion's.", "ωB97M-V": 0.89, "PBE0-D3(BJ)": 0.82, "r²SCAN-D4": 0.93, "B2GP-PLYP-D3(BJ)": 0.82}, {"member": "IrCp(C2Me2) (L = C2Me2, 2-butyne)", "ωB97M-V": 0.01, "PBE0-D3(BJ)": -0.06, "r²SCAN-D4": -0.01, "B2GP-PLYP-D3(BJ)": -0.06}, {"member": "IrCp(CO) (L = CO, carbonyl)", "note": "The singlet of IrCp(CO) lies too close to its triplet to be sure of its spin.", "ωB97M-V": 1.53, "PBE0-D3(BJ)": 1.56, "r²SCAN-D4": 1.61, "B2GP-PLYP-D3(BJ)": 1.81, "CCSD(T)": 1.72}, {"member": "IrCp(N2) (L = N2, dinitrogen)", "ωB97M-V": 1.13, "PBE0-D3(BJ)": 1.25, "r²SCAN-D4": 1.36, "B2GP-PLYP-D3(BJ)": 1.54, "CCSD(T)": 1.38}, {"member": "IrCp(CNMe) (L = CNMe, methyl isocyanide)", "note": "The methods disagree on the spin of IrCp(CNMe): the singlet is lower in B2GP-PLYP-D3(BJ), by up to 0.11 eV. The relaxed IrCp(CNMe) is taken as the triplet in every method.", "ωB97M-V": 1.28, "PBE0-D3(BJ)": 1.34, "r²SCAN-D4": 1.46, "B2GP-PLYP-D3(BJ)": 1.58}, {"member": "IrCp(PF3) (L = PF3, trifluorophosphine)", "note": "The singlet of IrCp(PF3) lies too close to its triplet to be sure of its spin.", "ωB97M-V": 1.76, "PBE0-D3(BJ)": 1.73, "r²SCAN-D4": 1.75, "B2GP-PLYP-D3(BJ)": 1.96}, {"member": "IrCp(PH3) (L = PH3, phosphine)", "ωB97M-V": 0.86, "PBE0-D3(BJ)": 0.86, "r²SCAN-D4": 0.93, "B2GP-PLYP-D3(BJ)": 1.09, "CCSD(T)": 1.03}, {"member": "IrCp(PMe3) (L = PMe3, trimethylphosphine)", "ωB97M-V": 0.66, "PBE0-D3(BJ)": 0.65, "r²SCAN-D4": 0.72, "B2GP-PLYP-D3(BJ)": 0.95}, {"member": "IrCp(NH3) (L = NH3, ammine)", "note": "IrCp(NH3)⁻ has 1 stretched or broken Ir–C bond (3.09 Å). So this value isn't comparable with an intact ion's. In the reference determinant of B2GP-PLYP-D3(BJ), IrCp(NH3)⁻ is a mixture of spins (⟨S²⟩ is 1.20, against 0.75 for a pure doublet), which makes B2GP-PLYP-D3(BJ) less sure.", "ωB97M-V": 0.15, "PBE0-D3(BJ)": 0.23, "r²SCAN-D4": 0.32, "B2GP-PLYP-D3(BJ)": 0.14, "CCSD(T)": 0.35}, {"member": "IrCp(NMe3) (L = NMe3, trimethylamine)", "note": "IrCp(NMe3)⁻ has 1 stretched or broken Ir–C bond (3.09 Å). So this value isn't comparable with an intact ion's.", "ωB97M-V": 0.1, "PBE0-D3(BJ)": 0.17, "r²SCAN-D4": 0.28, "B2GP-PLYP-D3(BJ)": 0.34}, {"member": "IrCp(py) (L = py, pyridine)", "note": "IrCp(py) has 4 further Ir–C contacts at a bonding distance (2.10, 2.11, 2.12 Å). IrCp(py)⁻ has 1 stretched or broken Ir–C bond (3.07 Å). So this value isn't comparable with an intact ion's. In ωB97M-V the anion lies above the neutral and a free electron, so it's at best metastable.", "ωB97M-V": -0.08, "PBE0-D3(BJ)": 0.08, "r²SCAN-D4": 0.24, "B2GP-PLYP-D3(BJ)": -0.01}, {"member": "IrCp(NCMe) (L = NCMe, acetonitrile)", "note": "IrCp(NCMe) has 1 further Ir–C contact at a bonding distance (1.93 Å). IrCp(NCMe)⁻ has 1 stretched or broken Ir–N bond (3.16 Å), 1 stretched or broken C–C bond (2.85 Å) and 1 new Ir–C contact at a bonding distance (2.08 Å). So this value isn't comparable with an intact ion's. That form came from a start with a ligand already split, which anions with most other ligands didn't have.", "ωB97M-V": 2.08, "PBE0-D3(BJ)": 1.83, "r²SCAN-D4": 1.91, "B2GP-PLYP-D3(BJ)": 1.92}, {"member": "IrCp(OH2) (L = OH2, aqua)", "note": "IrCp(OH2)⁻ has 1 stretched or broken Ir–O bond (3.46 Å). Without the long bond, its pieces are C5H5Ir (Hirshfeld charge -0.85) and OH2 (Hirshfeld charge -0.15). So this value isn't comparable with an intact ion's. The methods disagree on the spin of IrCp(OH2): the singlet is lower in B2GP-PLYP-D3(BJ), by up to 0.04 eV. The relaxed IrCp(OH2) is taken as the triplet in every method.", "ωB97M-V": 0.64, "PBE0-D3(BJ)": 0.72, "r²SCAN-D4": 0.79, "B2GP-PLYP-D3(BJ)": 0.69, "CCSD(T)": 0.8}, {"member": "IrCp(thf) (L = thf, tetrahydrofuran)", "note": "IrCp(thf)⁻ has 1 stretched or broken Ir–O bond (4.50 Å). Without the long bond, its pieces are C5H5Ir (Hirshfeld charge -0.82) and C4H8O (Hirshfeld charge -0.18). So this value isn't comparable with an intact ion's. The methods disagree on the spin of IrCp(thf): the singlet is lower in B2GP-PLYP-D3(BJ), by up to 0.04 eV. The relaxed IrCp(thf) is taken as the triplet in every method. The methods disagree on the spin of IrCp(thf)⁻: the doublet is lower in B2GP-PLYP-D3(BJ), by up to 0.16 eV. The relaxed IrCp(thf)⁻ is taken as the quartet in every method.", "ωB97M-V": 0.21, "PBE0-D3(BJ)": 0.28, "r²SCAN-D4": 0.33, "B2GP-PLYP-D3(BJ)": 0.17}, {"member": "IrCp(SMe2) (L = SMe2, dimethyl sulfide)", "note": "IrCp(SMe2)⁻ has 1 stretched or broken C–S bond (2.98 Å) and 1 new Ir–C contact at a bonding distance (2.09 Å). So this value isn't comparable with an intact ion's. That form came from a start with a ligand already split, which anions with most other ligands didn't have. In ωB97M-V the neutral is 1.39 eV lower at the anion's structure than at its own, so it has a lower form. The triplet of IrCp(SMe2) lies too close to its singlet to be sure of its spin.", "ωB97M-V": 2.76, "PBE0-D3(BJ)": 2.58, "r²SCAN-D4": 2.63, "B2GP-PLYP-D3(BJ)": 2.56}], "agreement": {"margin": 0.05, "all methods": {"on_each_member's_sign": {"agree": 16, "disagree": 1, "too_close_to_tell": 1}, "on_each_pair's_order": {"agree": 139, "disagree": 7, "too_close_to_tell": 7}}, "PBE0-D3(BJ) against ωB97M-V": {"on_each_member's_sign": {"agree": 16, "disagree": 1, "too_close_to_tell": 1}, "on_each_pair's_order": {"agree": 145, "disagree": 1, "too_close_to_tell": 7}, "mean_difference": 0.00222, "mean_absolute_difference_as_percent_of_the_mean_size": 8.7, "mean_absolute_difference_in_changes_between_members_as_percent_of_their_mean_size": 10.8}, "r²SCAN-D4 against ωB97M-V": {"on_each_member's_sign": {"agree": 16, "disagree": 1, "too_close_to_tell": 1}, "on_each_pair's_order": {"agree": 143, "disagree": 1, "too_close_to_tell": 9}, "mean_difference": 0.0917, "mean_absolute_difference_as_percent_of_the_mean_size": 14.0, "mean_absolute_difference_in_changes_between_members_as_percent_of_their_mean_size": 13.7}, "B2GP-PLYP-D3(BJ) against ωB97M-V": {"on_each_member's_sign": {"agree": 16, "disagree": 0, "too_close_to_tell": 2}, "on_each_pair's_order": {"agree": 140, "disagree": 4, "too_close_to_tell": 9}, "mean_difference": 0.0806, "mean_absolute_difference_as_percent_of_the_mean_size": 17.1, "mean_absolute_difference_in_changes_between_members_as_percent_of_their_mean_size": 19.7}, "CCSD(T) against ωB97M-V": {"on_each_member's_sign": {"agree": 6, "disagree": 0}, "on_each_pair's_order": {"agree": 14, "disagree": 1}, "mean_difference": 0.168, "mean_absolute_difference_as_percent_of_the_mean_size": 19.3, "mean_absolute_difference_in_changes_between_members_as_percent_of_their_mean_size": 14.1}}}, {"quantity": "the peak of the total cross section for ionisation by electrons, in Å²", "methods_and_checks": ["The binary-encounter-Bethe (BEB) model, on PySCF's Hartree–Fock orbitals with its threshold moved to DFT's ionisation energy, or on G₀W₀'s levels from ωB97X-D3(BJ). Both have core potentials beyond Ne. On 1 measured peak cross section of a transition metal's compound, BEB on Hartree–Fock's levels is off by 0.30 Å² (2.0%), but that is too few to judge."], "members": [{"member": "IrCp(cod) (L = cod, 1,5-cyclooctadiene)", "BEB on Hartree–Fock's levels": 36.3, "BEB on G₀W₀'s levels": 43.2}, {"member": "IrCp(chd) (L = chd, 1,3-cyclohexadiene)", "BEB on Hartree–Fock's levels": 31.0, "BEB on G₀W₀'s levels": 36.7}, {"member": "IrCp(C4H6) (L = C4H6, butadiene)", "BEB on Hartree–Fock's levels": 26.5, "BEB on G₀W₀'s levels": 31.3}, {"member": "IrCp(C2H4) (L = C2H4, ethylene)", "BEB on Hartree–Fock's levels": 22.5, "BEB on G₀W₀'s levels": 26.6}, {"member": "IrCp(vtms) (L = vtms, vinyltrimethylsilane)", "note": "IrCp(vtms) has 1 further Ir–C contact at a bonding distance (2.43 Å) and 1 further Ir–H contact at a bonding distance (1.83 Å).", "BEB on Hartree–Fock's levels": 34.2, "BEB on G₀W₀'s levels": 40.5}, {"member": "IrCp(C2Me2) (L = C2Me2, 2-butyne)", "BEB on Hartree–Fock's levels": 27.1, "BEB on G₀W₀'s levels": 31.5}, {"member": "IrCp(CO) (L = CO, carbonyl)", "note": "The singlet of IrCp(CO) lies too close to its triplet to be sure of its spin.", "BEB on Hartree–Fock's levels": 18.7, "BEB on G₀W₀'s levels": 22.3}, {"member": "IrCp(N2) (L = N2, dinitrogen)", "BEB on Hartree–Fock's levels": 19.6, "BEB on G₀W₀'s levels": 23.3}, {"member": "IrCp(CNMe) (L = CNMe, methyl isocyanide)", "note": "The methods disagree on the spin of IrCp(CNMe): the singlet is lower in B2GP-PLYP-D3(BJ), by up to 0.11 eV. The relaxed IrCp(CNMe) is taken as the triplet in every method.", "BEB on Hartree–Fock's levels": 23.9, "BEB on G₀W₀'s levels": 28.7}, {"member": "IrCp(PF3) (L = PF3, trifluorophosphine)", "note": "The singlet of IrCp(PF3) lies too close to its triplet to be sure of its spin.", "BEB on Hartree–Fock's levels": 20.8, "BEB on G₀W₀'s levels": 25.0}, {"member": "IrCp(PH3) (L = PH3, phosphine)", "BEB on Hartree–Fock's levels": 22.2, "BEB on G₀W₀'s levels": 26.5}, {"member": "IrCp(PMe3) (L = PMe3, trimethylphosphine)", "BEB on Hartree–Fock's levels": 30.2, "BEB on G₀W₀'s levels": 36.1}, {"member": "IrCp(NH3) (L = NH3, ammine)", "BEB on Hartree–Fock's levels": 22.4, "BEB on G₀W₀'s levels": 27.1}, {"member": "IrCp(NMe3) (L = NMe3, trimethylamine)", "BEB on Hartree–Fock's levels": 29.5, "BEB on G₀W₀'s levels": 35.5}, {"member": "IrCp(py) (L = py, pyridine)", "note": "IrCp(py) has 4 further Ir–C contacts at a bonding distance (2.10, 2.11, 2.12 Å).", "BEB on Hartree–Fock's levels": 28.6, "BEB on G₀W₀'s levels": 34.0}, {"member": "IrCp(NCMe) (L = NCMe, acetonitrile)", "note": "IrCp(NCMe) has 1 further Ir–C contact at a bonding distance (1.93 Å).", "BEB on Hartree–Fock's levels": 22.4, "BEB on G₀W₀'s levels": 26.6}, {"member": "IrCp(OH2) (L = OH2, aqua)", "note": "The methods disagree on the spin of IrCp(OH2): the singlet is lower in B2GP-PLYP-D3(BJ), by up to 0.04 eV. The relaxed IrCp(OH2) is taken as the triplet in every method.", "BEB on Hartree–Fock's levels": 21.2, "BEB on G₀W₀'s levels": 25.6}, {"member": "IrCp(thf) (L = thf, tetrahydrofuran)", "note": "The methods disagree on the spin of IrCp(thf): the singlet is lower in B2GP-PLYP-D3(BJ), by up to 0.04 eV. The relaxed IrCp(thf) is taken as the triplet in every method.", "BEB on Hartree–Fock's levels": 30.3, "BEB on G₀W₀'s levels": 36.4}, {"member": "IrCp(SMe2) (L = SMe2, dimethyl sulfide)", "note": "The triplet of IrCp(SMe2) lies too close to its singlet to be sure of its spin.", "BEB on Hartree–Fock's levels": 27.9, "BEB on G₀W₀'s levels": 33.4}], "agreement": {"BEB on G₀W₀'s levels against BEB on Hartree–Fock's levels": {"on_each_member's_sign": {"agree": 19, "disagree": 0}, "on_each_pair's_order": {"agree": 168, "disagree": 1, "too_close_to_tell": 2}, "mean_difference": 5.0, "mean_absolute_difference_as_percent_of_the_mean_size": 19.2, "mean_absolute_difference_in_changes_between_members_as_percent_of_their_mean_size": 18.9}}}, {"quantity": "the mean static electronic polarisability, in Å³", "methods_and_checks": ["ωB97M-V without its VV10 term, in PySCF, with all electrons in x2c-TZVPPall and diffuse functions. The polarisability is the electronic part alone, from the dipole in small static fields. The check that follows covers only the members that are marked as within it. On 16 measured polarisabilities (of hydrides, halides, three metallocenes and OsO4), ωB97M-V is off by a mean of 0.31 Å³ (3.6%), which passes the limit of 6% that was set beforehand, as do its trends."], "members": [{"member": "IrCp(cod) (L = cod, 1,5-cyclooctadiene)", "ωB97M-V": 25.7}, {"member": "IrCp(chd) (L = chd, 1,3-cyclohexadiene)", "ωB97M-V": 22.4}, {"member": "IrCp(C4H6) (L = C4H6, butadiene)", "ωB97M-V": 19.5}, {"member": "IrCp(C2H4) (L = C2H4, ethylene)", "ωB97M-V": 16.9}, {"member": "IrCp(vtms) (L = vtms, vinyltrimethylsilane)", "note": "IrCp(vtms) has 1 further Ir–C contact at a bonding distance (2.43 Å) and 1 further Ir–H contact at a bonding distance (1.83 Å).", "ωB97M-V": 25.7}, {"member": "IrCp(C2Me2) (L = C2Me2, 2-butyne)", "ωB97M-V": 20.5}, {"member": "IrCp(CO) (L = CO, carbonyl)", "note": "The singlet of IrCp(CO) lies too close to its triplet to be sure of its spin.", "ωB97M-V": 16.0}, {"member": "IrCp(N2) (L = N2, dinitrogen)", "ωB97M-V": 16.6}, {"member": "IrCp(CNMe) (L = CNMe, methyl isocyanide)", "note": "The methods disagree on the spin of IrCp(CNMe): the singlet is lower in B2GP-PLYP-D3(BJ), by up to 0.11 eV. The relaxed IrCp(CNMe) is taken as the triplet in every method.", "ωB97M-V": 20.2}, {"member": "IrCp(PF3) (L = PF3, trifluorophosphine)", "note": "The singlet of IrCp(PF3) lies too close to its triplet to be sure of its spin.", "ωB97M-V": 17.2}, {"member": "IrCp(PH3) (L = PH3, phosphine)", "ωB97M-V": 18.3}, {"member": "IrCp(PMe3) (L = PMe3, trimethylphosphine)", "ωB97M-V": 23.8}, {"member": "IrCp(NH3) (L = NH3, ammine)", "ωB97M-V": 16.1}, {"member": "IrCp(NMe3) (L = NMe3, trimethylamine)", "ωB97M-V": 21.2}, {"member": "IrCp(py) (L = py, pyridine)", "note": "IrCp(py) has 4 further Ir–C contacts at a bonding distance (2.10, 2.11, 2.12 Å).", "ωB97M-V": 21.3}, {"member": "IrCp(NCMe) (L = NCMe, acetonitrile)", "note": "IrCp(NCMe) has 1 further Ir–C contact at a bonding distance (1.93 Å).", "ωB97M-V": 17.6}, {"member": "IrCp(OH2) (L = OH2, aqua)", "note": "The methods disagree on the spin of IrCp(OH2): the singlet is lower in B2GP-PLYP-D3(BJ), by up to 0.04 eV. The relaxed IrCp(OH2) is taken as the triplet in every method.", "ωB97M-V": 15.6}, {"member": "IrCp(thf) (L = thf, tetrahydrofuran)", "note": "The methods disagree on the spin of IrCp(thf): the singlet is lower in B2GP-PLYP-D3(BJ), by up to 0.04 eV. The relaxed IrCp(thf) is taken as the triplet in every method.", "ωB97M-V": 21.9}, {"member": "IrCp(SMe2) (L = SMe2, dimethyl sulfide)", "note": "The triplet of IrCp(SMe2) lies too close to its singlet to be sure of its spin.", "ωB97M-V": 22.5}]}]}